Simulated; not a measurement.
{"formula": "MoSi2", "space_group": "P6_222", "property": "barrier to an atom's migration", "of": {"atom": "Si", "mechanism": "vacancy", "path": "the easiest"}, "method": {"name": "HSE06 in a supercell, on paths from nudged elastic bands in the learned potential PET-MAD", "program": "The DFT code, with UPET 0.3.1 and ASE 3.30 for the paths", "known_error": "In our tests on 21 barriers of charged defects in insulators, nearly all of them vacancies, HSE06 missed the measured one by 0.16 eV on average and was too low in 17, where r²SCAN missed by 0.13 eV; none of those defects was neutral."}, "notes": ["The barrier is the least energy, above the lowest form of one isolated vacancy, at which the hops that were found join into an endless path. The energy to make the vacancy, its binding to other defects, and zero-point motion are left out.", "The potential's own values and the size corrections come from structures that the learned potential PET-MAD relaxed and DFT didn't. The potential was trained on r²SCAN.", "Each energy has its own size correction, for the strain between the defect and its periodic copies, which the potential finds in a cell of 288 atoms.", "HSE06 samples the supercell's whole zone with a mesh of 8 k-points.", "For such a defect a potential can be much farther from DFT than for a simple ion in a salt.", "Fixed settings of the search for hops, unless a run says otherwise: BFGS relaxes the defect's forms to 0.015 eV/Å or for 150 steps, whichever comes first. A band starts with 5 to 9 images between its ends, and has springs of 1 eV/Å² and the improved tangent. FIRE moves it to 0.3 eV/Å or for 25 steps, and then, with its top image climbing and looser limits for the others, to 0.04 eV/Å or for 80 steps. A band that passes a resting place is split there. A top image that hasn't settled is then moved on its own, by BFGS. A hop is given up if its ends relax to other places, if over 0.12 eV/Å is left on its top image, or if an atom jumps over 2.2 Å between images. In a larger cell BFGS relaxes each form and saddle to 0.01 eV/Å or for 110 steps, with a saddle kept from moving along its band. Any band still running 120 minutes into the search is stopped, and so is any relaxation at 180 minutes.", "Fixed settings of DFT's correction of a hop: it takes up to 10 quasi-Newton steps, which start from the potential's force constants and move no atom over 0.2 Å. They end once the next is predicted to change the energy by under 0.02 eV, or 0.06 after the last that is allowed, and that change is added. A saddle whose first forces reach 0.15 eV/Å (rms) is also tested by a step off it, if any step is left. HSE06 takes its own such steps after the semilocal functional's, from that one's geometry and force constants wherever it has settled the cell.", "The remaining notes are on the crystal's structure and ground state.", "A real form can lie above another if it is made at high pressure or temperature. DFT can also misrank two forms, as r²SCAN puts rutile above anatase, and hcp Co above bcc.", "In an intermetallic compound, boride, carbide or silicide of a transition metal, the gap in r²SCAN can be too wide as well as too narrow."], "caution": "Some of these results are doubtful; see the notes after them.", "values": {"barrier_eV": 0.44, "path_crosses_the_crystal": "along a, or along a like direction in a separate row", "hops_calculated_in_DFT": [{"between": "two Si sites", "length_Å": 2.67, "direction": "along ⟨1 −1 0⟩", "saddle_above_the_lowest_form_eV": 0.44}], "neighbours_of_the_moving_atom": {"at_the_limiting_saddle": "2 Si at 2.39 Å and 3 Mo at 2.40 to 2.52 Å", "nearest_other_atom_there": "Mo at 3.00 Å", "nearest_Si_there_had_they_not_moved": "2.36 Å", "nearest_Si_when_it_is_on_its_lattice_site": "5 at 2.55 to 2.67 Å"}, "size_correction_in_the_barrier_eV": -0.02, "by_the_learned_potential_alone": {"barrier_eV": 0.52, "energies_along_the_limiting_hop_without_size_correction_eV": [0.0, 0.23, 0.48, 0.54, 0.48, 0.22, 0.0], "limiting_hop_bows_by_Å": 0.3}}, "structure": {"cell": {"a": 4.584, "c": 6.576}, "sites": [["Mo", "3c", 0.5, 0, 0], ["Si", "6i", 0.1639, 0.3278, 0]], "relaxed_in": "r²SCAN", "starting_structure": "a calculated one from the Materials Project"}, "ground_state": {"method": "r²SCAN", "program": "dft", "energy_above_hull_meV_per_atom": 30, "magnetic_order": "none"}, "notes_on_the_results": {"notes": ["The supercell has 72 atoms and repeats every 9.2 Å, with the crystal's lattice held. The supercell is neutral, but its vacancy may pass charge to the crystal's bands, and a real one may be charged. The lattice is r²SCAN's, and HSE06's own could give another barrier.", "For comparison, r²SCAN by the DFT code puts the limiting saddle 0.45 eV above the same form of the vacancy, with the same correction for the cell's size, where HSE06 has 0.44.", "With the vacancy at rest the supercell has an empty level that doesn't lie clearly above the crystal's valence band, so the vacancy itself may be charged. A band's carriers are described poorly by so few k-points, which can shift the barrier.", "The vacancy and the saddle were both started with a spin, and ended with none.", "On the vacancy and the saddle as r²SCAN had relaxed them, HSE06 found forces of 0.04 and 0.05 eV/Å (rms), so small that the gain from relaxing was only estimated.", "HSE06's barrier was sought only for the easiest path. In the semilocal functional, the easiest path takes 0.45 eV, and joining hops into one network in all three directions takes 0.79 eV, by a calculation that rests partly on structures which only the potential relaxed.", "In the supercell the potential has 0.54 eV for the saddle that limits its own easiest path, and on the same structures, with no atom moved, a second potential, PET-OMat, has 0.67 eV.", "The search follows a limited number of forms and hops, and can miss a lower path. Of 5 candidate hops, 3 were followed to a saddle.", "The remaining notes are on the crystal's structure and ground state.", "The crystal lies 30 meV per atom above another structure of this formula, a measured one (COD 1010282) in space group I4/mmm."]}, "run_times": {"this_property": ["HSE06 single point (9 atoms, 100 k-points): 16 s on 16 vCPUs (AMD EPYC).", "r²SCAN single point (9 atoms, 100 k-points): 6 s on 4 vCPUs (AMD EPYC).", "r²SCAN single point, 4 runs (71 atoms, 2×2×2 k-mesh, spin-polarised): 29 to 43 s each on 16 vCPUs (AMD EPYC), summing to 2.3 min.", "The learned potential PET-MAD, relaxations and nudged elastic bands for a vacancy's hops (71 atoms, at least 3 paths, minima and saddles relaxed again with 287 atoms): 1.8 min on 16 vCPUs (AMD EPYC).", "The learned potential PET-MAD, finite-difference Hessian to precondition DFT's steps, 2 runs (71 atoms): 54 to 66 s each on 4 vCPUs (AMD EPYC).", "HSE06 single point, 2 runs (71 atoms, 2×2×2 k-mesh, spin-polarised): 18 to 20 min each on 32 vCPUs.", "Together these used 22 vCPU-hours."]}}